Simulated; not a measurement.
{"formula": "Ca2MgAuN", "space_group": "P4/mmm", "property": "Mössbauer parameters", "of": {"nucleus": "197Au"}, "method": {"name": "r²SCAN", "program": "dft", "known_error": "Those of linear gold(I) were 11 to 38% too small, and those of square-planar gold(III) up to 1.9 mm/s off, most of all where the measured one is near zero."}, "notes": ["Spin–orbit coupling is left out, which can move the gradients at and beside Au. In our tests it moved some heavy elements' by next to nothing, and Bi's in Bi₂Se₃ by over half.", "The line was fitted to shifts from −1.47 to +2.45 mm/s, so one outside that range may be further off."], "structure": {"cell": {"a": 4.867, "c": 4.187}, "sites": [["Ca", "2e", 0, 0.5, 0.5], ["Mg", "1a", 0, 0, 0], ["Au", "1c", 0.5, 0.5, 0], ["N", "1b", 0, 0, 0.5]], "relaxed_in": "r²SCAN", "starting_structure": "a calculated one from the Alexandria database"}, "values": {"sites": {"Au": {"isomer_shift_mm_per_s": null, "quadrupole_splitting_mm_per_s": 0.93, "Vzz_1e21_V_per_m2": 8.75, "asymmetry": 0, "Vzz_axis": "along c"}}}, "ground_state": {"method": "r²SCAN", "program": "dft", "energy_above_hull_meV_per_atom": 87, "magnetic_order": "none"}, "notes_on_the_results": {"notes": ["The parameters are for atoms at rest. Velocities are for the γ ray of 77.3 keV. The splitting has the sign of eQVzz, for the ground level's tabulated quadrupole moment Q of +547 mb (Stone, IAEA, INDC(NDS)-0833, 2021).", "At Au the isomer shift comes out as +6.24 mm/s.", "By Löwdin's projections in the DFT code, Au's d orbitals hold 9.73 electrons, and dxy + dx²−y² − (dxz + dyz)/2 − dz² is +0.01, with z along the axis of Vzz. These counts move charge from anions to cations, so they compare only between sites with like neighbours, and to about 0.03 electron. A positive imbalance makes Vzz more positive, but uneven p orbitals, which aren't counted, often outweigh it.", "The isomer shift is against a source in Pt, from the density at the nucleus by a straight line that is fitted to the measured shifts of 12 sites. It misses those by nearly a fifth of their range, so the shift isn't given as a value.", "The remaining notes are on the crystal's structure and ground state.", "Spin–orbit coupling takes the ground state's density of states at the Fermi level from 0.48 to 0.34 per eV per atom."]}, "run_times": {"this_property": ["r²SCAN single point with electric field gradients (5 atoms, 4,056 k-points): 51 s on 4 vCPUs (Intel Xeon).", "r²SCAN single point with electric field gradients on a coarser k-mesh as a check (5 atoms, 1,936 k-points): 14 s on 4 vCPUs (Intel Xeon).", "r²SCAN single point (5 atoms, 800 k-points): 9 s on 4 vCPUs (Intel Xeon).", "Together these used 4.9 vCPU-minutes."]}}